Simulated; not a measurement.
{"property": "capture of carriers at a defect's level", "host": "Hf₀.₅Zr₀.₅O₂ in hafnia's polar orthorhombic form, with Hf and Zr in alternate (001) planes", "formula": "HfZrO4", "space_group": "Pc", "defect": "Al on a site of Zr next to C on a site of O", "symbol": "Al_Zr–C_O", "level": "(0/-1)", "lies_on": "site 1 of O's 4 kinds (1 Hf and 2 Zr at a mean 2.11 Å in the crystal)", "method": "Every value is calculated by DFT, and not measured, in our plane-wave PAW DFT code. Each is under its method's name: the screened hybrid HSE06; DD-r²SCAN, which is r²SCAN with a share of 1/ε∞ = 0.205 of unscreened exact exchange; the middle-range hybrid HISS; or plain r²SCAN, whose gap is too narrow. The cell has 144 sites, on r²SCAN's lattice, with one mean-value k-point and smooth cutoffs centred on 510 eV (HSE06 and HISS) and 540 eV (DD-r²SCAN and r²SCAN). Each charge's start came from a search of many sites, shapes and spins in r²SCAN and HSE06, on an earlier build. HSE06 relaxed those starts. To find two states that a downhill path joins, one charge's structure is then given the other charge and relaxed. Each method relaxed both states at those spins, and followed each along the line through the minima, with closed shells kept unpolarised. Lower electronic states were searched for at both minima's structures, and not at the other points. The points take a looser SCF tolerance than the default, which moved a test's energy by under 0.2 meV. Where the carrier leaves its orbital on the defect, the difference of the two curves is extended as a straight line. Levels have Kumagai and Oba's correction (Phys. Rev. B 89, 195205), and count from that method's own band edges. The ions beyond the cell are added, as a second vibration that a point charge displaces, to the relaxation energies, Huang–Rhys factors, light, barriers and cross-sections. Cross-sections follow Alkauskas, Yan and Van de Walle (Phys. Rev. B 90, 075202), on each method's anharmonic curves. All take HSE06's electron–phonon coupling with the bands within 26 meV of the edge, uncorrected for the cell's charge, and a point charge's Sommerfeld factor at HSE06's harmonic mean mass. That analysis is by our own code. There is no spin–orbit coupling, dispersion term, vibrational entropy or narrowing of the gap by vibrations.", "lab_check": {"result": "This kind missed most of the marks that were set before it was compared with measurements. Only its levels passed. The figures are HSE06's, mostly for Si, Ge and GaN, and no gate oxide or silicon nitride was checked.", "levels": "Passed in HSE06 and DD-r²SCAN, and missed in the other two. 55 of 57 were found, and missed by 0.13 eV on average (10% of the gap), and by up to 0.67. DD-r²SCAN's missed by 0.13, HISS's by 0.18 and r²SCAN's by 0.28. Differences within a host missed by 0.14 eV, which is 90% of their mean size, though those over 0.2 eV had the right sign in 93% of pairs. The only three in oxides (Ga₂O₃ and ZnO) were all about 0.4 eV too shallow (34 to 71% of their depth). HSE06's gaps of GaN and AlN are 8% too narrow, and the other hybrids' 5 to 16% too wide. Oxides' gaps may be further off.", "relaxation_energies": "Missed. 20 were too large by 0.17 eV on average (53% of the measured mean), as an offset and not a factor, and the other hybrids' were larger still. In GaN about 0.07 eV of that comes from how the measured ones are defined. Changes within a host were good to 28%, and those over 0.1 eV had the right sign in 96% of pairs. Ten phonon energies were 37% too low, largely as they leave out the ions beyond the cell.", "light": "Missed. All 16 energies were too low, by 0.45 eV on average (17%; DD-r²SCAN's missed by 12% and HISS's by 11%) and by up to 1.3 in ZnO, though changes over 0.2 eV within a host all had the right sign. Ten widths in GaN were within 11% on average, but their order was unreliable.", "cross_sections": "Missed badly. 30 of 44 got a value. The 16 that release under three times their relaxation energy were off by a median factor of 10, and by up to 10⁵. The other 14 were off by a median factor of about 6,000, and by up to 10¹⁰ or more, nearly all too low, as were all 7 at attractive centres.", "barriers": "Missed. The cross-sections' own had a value for only 11, which missed by 0.02 eV on average, or as much as their size. Of the 16 classical barriers on the curves, 8 were under 0.1 eV, and the rest were 0.12 to 2.3 eV. So a high barrier or a small cross-section here doesn't show that the real capture is slow."}, "known_error": "A random sample, of 69 levels of 25 defects, was repeated in HSE06 in a cell about twice as large, at one k-point. In gaps over 2 eV the levels moved by 0.3% of the gap on average, the relaxation energies by 1.5% of their mean and the barriers by 5% of theirs. In narrower gaps those were 1.3%, 7% and 27%, the last mostly in a few cases. Cross-sections typically moved under twofold, but at worst by over 10⁵ (in Ge). By the later, fuller set of those repeats, about one in nine distances between the minima, and one in seven Huang–Rhys factors, moved by 10% or more. Searching 26 crossings in all coordinates changed their barriers by about 20% of their mean, and lowered 5 by over 0.1 eV. In a small cell, VASP's HSE06 repeated 172 sums of the two relaxation energies to 0.3% of their mean in the wider gaps, and to 0.5% in the narrower. In one more it ended in another electronic state, and was 55% higher. A barrier that rests on an extended curve is rough. Searching 61 defects again, with three times the random moves, found a lower state at 7 of their 183 stable charges (4%).", "definitions": "Q is the mass-weighted distance along the straight line from the higher charge's minimum (x = 0) to the lower's (x = 1). A charge's relaxation energy is its energy at the other's structure above its own minimum. Its phonon energy is from the cell's curvature along Q about that minimum, and its Huang–Rhys factor counts the phonons in its relaxation. A barrier on the curves is the least classical energy at which the two states meet, with the carrier at its band's edge. Tunnelling or a crossing off the line can make a real activation energy far lower, and a repulsive centre's field adds to it. Marcus's is (released − λ)²/4λ, for the mean relaxation energy λ, where the two are within twofold. A capture is inverted if it releases more than the final charge's relaxation energy. Light's energies are vertical ones, between the level and that band's edge. They're given where they lie in the gap and both charges keep the carrier on the defect, and don't show that it glows. A width is at half height, for a Gaussian. It takes one vibration along the line for all those in the cell, and so is narrower than they would give wherever soft and stiff ones both take part. A cross-section is for direct capture by many phonons alone, into one final structure, and is the coefficient over √(3kT/m), with the density-of-states mass. It leaves out capture through excited or hydrogen-like states, other vibrations, Auger capture and light, so a real one can be far larger. The carrier is taken to be in its band, though many oxides trap holes by themselves. A host's atom between the sites, with an empty site beside it, has sometimes just swung aside by about 1 Å, with its bonds whole. A small v is a vacancy.", "notes_with_values_in_HSE06_unless_they_name_another_method": ["In this host HSE06 traps a hole with no defect, about 0.35 eV from its band's edge. So a defect binds one only by as much as its level is deeper than that.", "Some of these results are doubtful; see the notes after them."], "band_gap_eV": {"HSE06": 5.62, "DD-r²SCAN": 6.33, "HISS": 6.49, "r²SCAN": 4.47}, "level_above_valence_band_eV": {"HSE06": 3.49, "DD-r²SCAN": 3.94, "HISS": 4.19, "r²SCAN": 2.72}, "distance_between_the_minima_u½Å": {"HSE06": 3.29, "DD-r²SCAN": 3.19, "HISS": 3.42, "r²SCAN": 3.11}, "longest_move_of_an_atom_Å": {"HSE06": 0.19, "DD-r²SCAN": 0.18, "HISS": 0.22, "r²SCAN": 0.19}, "part_of_each_relaxation_energy_from_ions_beyond_the_cell_eV": 0.29, "states": [{"charge": 0, "net_spin_μB": 1, "structure_in_HSE06": "One Al lies on a 7-fold site of Zr, with 5 O at 1.94 to 2.04 Å and 1 C at 2.06 Å. One C lies 0.55 Å from a 3-fold site of O, with 1 O at 1.44 Å, 1 Al at 2.06 Å, 1 Zr at 2.33 Å and 2 Hf at 2.43 to 2.92 Å. Those two atoms are 2.06 Å apart. Of the host's other atoms, these have drawn apart: Zr–O from 2.16 to 3.17 Å.", "relaxation_energy_eV": {"HSE06": 1.24, "DD-r²SCAN": 1.26, "HISS": 1.32, "r²SCAN": 1.16}, "phonon_energy_meV": {"HSE06": 28, "DD-r²SCAN": 29, "HISS": 29, "r²SCAN": 28}, "Huang_Rhys_factor": {"HSE06": 38.0, "DD-r²SCAN": 37.0, "HISS": 39.0, "r²SCAN": 34.0}}, {"charge": -1, "net_spin_μB": 0, "structure_in_HSE06": "One Al lies on a 7-fold site of Zr, with 5 O at 1.92 to 2.16 Å and 1 C at 2.05 Å. Those two atoms are 2.05 Å apart. Of the host's other atoms, these have drawn apart: Zr–O from 2.16 to 2.95 Å.", "relaxation_energy_eV": {"HSE06": 1.13, "DD-r²SCAN": 1.16, "HISS": 1.2, "r²SCAN": 1.06}, "phonon_energy_meV": {"HSE06": 26, "DD-r²SCAN": 28, "HISS": 26, "r²SCAN": 27}, "Huang_Rhys_factor": {"HSE06": 35.0, "DD-r²SCAN": 35.0, "HISS": 38.0, "r²SCAN": 32.0}}], "electron_capture": {"reaction": "Al_Zr–C_O(0) + e⁻ → Al_Zr–C_O(-1)", "centre": "neutral", "energy_released_eV": {"HSE06": 2.13, "DD-r²SCAN": 2.39, "HISS": 2.3, "r²SCAN": 1.74}, "Marcus's_barrier_eV": {"HSE06": 0.19, "DD-r²SCAN": 0.29, "HISS": 0.22, "r²SCAN": 0.09}, "emitted_light_eV": {"HSE06": 1.0, "DD-r²SCAN": 1.23, "HISS": 1.1, "r²SCAN": 0.69}, "its_width_at_0_K_eV": {"HSE06": 0.49, "DD-r²SCAN": 0.5, "HISS": 0.5, "r²SCAN": 0.48}, "absorbed_light_that_frees_the_carrier_eV": {"HSE06": 3.36, "DD-r²SCAN": 3.64, "HISS": 3.62, "r²SCAN": 2.9}, "doubts_on_the_cross_section": "With the coupling at Al_Zr–C_O(0) instead, HSE06 gives 4.5e-19 cm².", "direct_multiphonon_cross_section_at_300_K_cm²": {"HSE06": 7.3e-18, "DD-r²SCAN": 4e-19, "HISS": 2.2e-18, "r²SCAN": 1.6e-16}, "its_range_among_the_hybrids_in_decades": 1.3, "in_HSE06": {"coupling_eV_per_u½Å": 0.013, "coupling_taken_at": "Al_Zr–C_O(-1)", "Sommerfeld_factor_at_300_K": 1.0, "coefficient_at_300_K_cm³_per_s": 6.4e-11, "cross_section_cm²": {"150 K": 2.6e-18, "450 K": 2e-17}, "its_activation_energy_near_300_K_eV": 0.06}}, "hole_capture": {"reaction": "Al_Zr–C_O(-1) + h⁺ → Al_Zr–C_O(0)", "centre": "attractive", "energy_released_eV": {"HSE06": 3.49, "DD-r²SCAN": 3.94, "HISS": 4.19, "r²SCAN": 2.72}, "barrier_rests_on_an_extended_curve_in": "HSE06, DD-r²SCAN and HISS", "Marcus's_barrier_eV": {"HSE06": 1.13, "DD-r²SCAN": 1.55, "HISS": 1.71, "r²SCAN": 0.59}, "emitted_light_eV": {"HSE06": 2.26, "DD-r²SCAN": 2.69, "HISS": 2.87, "r²SCAN": 1.57}, "its_width_at_0_K_eV": {"HSE06": 0.52, "DD-r²SCAN": 0.53, "HISS": 0.53, "r²SCAN": 0.51}, "absorbed_light_that_frees_the_carrier_eV": {"HSE06": 4.62, "DD-r²SCAN": 5.1, "HISS": 5.39, "r²SCAN": 3.78}, "doubts_on_the_cross_section": "An attractive centre often captures much faster through its hydrogen-like states.", "direct_multiphonon_cross_section_at_300_K_cm²": {"HSE06": "under 1e-24", "DD-r²SCAN": "under 1e-24", "HISS": "under 1e-24", "r²SCAN": 3.5e-20}, "in_HSE06": {"coupling_eV_per_u½Å": 0.0072, "coupling_taken_at": "Al_Zr–C_O(0)", "Sommerfeld_factor_at_300_K": 9.0}}, "agreement_between_methods": {"the_level_lies": {"in the gap's upper half": "HSE06, DD-r²SCAN, HISS and r²SCAN"}, "the_lower_barrier_on_the_curves_is": {"the electron's": "HSE06, DD-r²SCAN, HISS and r²SCAN"}, "the_electron's_capture_is": {"inverted": "HSE06, DD-r²SCAN, HISS and r²SCAN"}, "the_hole's_capture_is": {"inverted": "HSE06, DD-r²SCAN, HISS and r²SCAN"}, "range_of_λ_among_the_hybrids_as_percent_of_its_mean": 6}, "atoms_in_HSE06": {"orbital_that_takes_the_carrier": "By Löwdin's projections at x = 0.5 and one k-point, which can make like atoms differ, it has 53% on C1 (mostly p), 9% on Zr1 (mostly d), 9% on Hf1 (mostly d) and 6% on O1 (mostly p), and 1% on the half of the atoms that is furthest from the defect.", "bonds_and_near_distances_that_change_most_Å_from_0_to_-1": ["O7–Hf1 2.298 → 2.567", "Hf1–C1 2.435 → 2.213", "Zr2–O1 3.169 → 2.955", "Hf2–C1 2.924 → 2.740", "O1–C1 1.437 → 1.558", "O6–Al1 2.044 → 2.164"], "columns": "atom | place at x = 0, in Å from the defect's middle | move to x = 1, in Å | moments at x = 0 and 1, in μB | Bader charges likewise", "nearest_atoms": ["Al1 | -0.67 0.64 0.46 | 0.09 -0.09 0.01 | 0.04 0.00 | 2.54 2.53", "C1 | 0.67 -0.64 -0.46 | 0.07 -0.01 -0.10 | 0.53 0.00 | -0.69 -1.21", "O1 | 2.08 -0.36 -0.49 | 0.18 0.01 0.02 | 0.10 0.00 | -1.27 -1.23", "O2 | -1.03 -0.40 2.07 | 0.01 -0.01 0.02 | 0.01 0.00 | -1.47 -1.48", "O3 | -1.73 1.92 1.52 | 0.02 -0.02 -0.01 | 0.00 0.00 | -1.45 -1.44", "O4 | -2.16 -0.38 -0.40 | 0.06 -0.03 -0.03 | 0.00 0.00 | -1.44 -1.45", "O5 | 0.82 1.60 1.41 | 0.02 -0.02 0.01 | 0.00 0.00 | -1.46 -1.47", "O6 | -1.40 1.92 -0.95 | -0.02 0.00 -0.02 | 0.00 0.00 | -1.47 -1.45", "Zr1 | 2.15 -2.25 0.32 | -0.02 0.04 0.01 | 0.07 0.00 | 2.61 2.59", "Hf1 | -0.10 -2.08 -2.27 | 0.08 0.13 0.09 | 0.09 0.00 | 2.71 2.64", "Hf2 | 2.43 0.68 -2.39 | -0.05 -0.04 0.06 | 0.03 0.00 | 2.77 2.75", "Zr2 | 4.96 0.66 0.34 | -0.04 0.00 -0.01 | 0.00 0.00 | 2.71 2.71", "O7 | -1.72 -3.10 -3.54 | -0.06 -0.07 -0.05 | 0.00 0.00 | -1.38 -1.37"]}, "curves_in_HSE06": {"columns": "x | Q in u½Å | the cell's energy in eV above its own minimum, of Al_Zr–C_O(0) | of Al_Zr–C_O(-1). Brackets mark a point that the curve leaves out, as one charge's electrons are changing their state there or before it, and a dash one that wasn't obtained.", "points": ["-1.52 | -4.98 | 2.627 | (5.121)", "-1.14 | -3.75 | 1.420 | 3.741", "-0.77 | -2.52 | 0.614 | 2.561", "-0.38 | -1.25 | 0.147 | 1.580", "0.00 | 0.00 | 0.000 | 0.840", "0.25 | 0.82 | 0.061 | 0.479", "0.50 | 1.64 | 0.241 | 0.216", "0.75 | 2.47 | 0.537 | 0.055", "1.00 | 3.29 | 0.950 | 0.000", "1.40 | 4.60 | 1.857 | 0.151", "1.79 | 5.89 | 3.049 | 0.618", "2.17 | 7.14 | (4.475) | 1.421", "2.55 | 8.39 | – | 2.624"]}, "host_crystal": {"primitive_cell_Å": ["0.0000 5.0511 0.0000", "-0.0077 0.0000 5.0781", "5.2654 0.0000 -0.0080"], "supercell_matrix": [[-2, 1, -1], [1, -2, -1], [-1, -2, 1]], "nearest_image_Å": 12.5, "means_over_directions_in_r²SCAN": {"optical_permittivity": 4.88, "static_permittivity": 23.6, "mean_longitudinal_optical_phonon_meV": 83}, "masses_of_one_band_and_valley_in_HSE06": {"electron": {"density_of_states": 1.8, "harmonic_mean": 1.8}, "hole": {"density_of_states": 2.5, "harmonic_mean": 1.7}}}, "notes_on_the_results": {"notes_with_values_in_HSE06_unless_they_name_another_method": ["This Al_Zr–C_O(0) lies 0.30 eV above the lowest that was found at that charge, and so is metastable. The level between the two charges' lowest states is at 3.79 eV from the valence band's edge.", "Al_Zr–C_O(-1) is never the lowest charge (a negative U), by at least 0.15 eV: 0 and -3 are equal at 3.64 eV from the valence band's edge, though their lowest states and its own aren't all on one kind of site.", "In the search for starts Al_Zr–C_O(-1) had another spin within 0.1 eV, so its spin is undecided.", "In r²SCAN the search's lowest Al_Zr–C_O(-1) had a net spin of 2 μB, but that method's values here are at HSE06's spin."]}, "run_times": ["HSE06 relaxation and search for lower electronic states in our DFT code, 4 runs (144 atoms): 28 to 38 s each on one H100.", "HSE06 in our DFT code: both charges' relaxations, the points of both curves, and the searches for lower electronic states (144 atoms): 227 s on one H100.", "HSE06 relaxation of the perfect supercell, and band edges in the primitive cell, in our DFT code (144 atoms): 24 s on one H200.", "HSE06 electron–phonon couplings with the band edges in our DFT code (144 atoms): 174 s on one H100.", "DD-r²SCAN in our DFT code: both charges' relaxations, the points of both curves, and the searches for lower electronic states (144 atoms): 284 s on one H100.", "DD-r²SCAN relaxation of the perfect supercell, and band edges in the primitive cell, in our DFT code (144 atoms): 24 s on one H200.", "HISS in our DFT code: both charges' relaxations, the points of both curves, and the searches for lower electronic states (144 atoms): 309 s on one H100.", "HISS relaxation of the perfect supercell, and band edges in the primitive cell, in our DFT code (144 atoms): 34 s on one H200.", "r²SCAN in our DFT code: both charges' relaxations, the points of both curves, and the searches for lower electronic states (144 atoms): 956 s on 32 vCPUs (Intel Xeon 6975P-C).", "r²SCAN relaxation of the perfect supercell, and band edges in the primitive cell, in our DFT code (144 atoms): 17 s on 32 vCPUs (AMD EPYC)."]}